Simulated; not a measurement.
{"property": "binding energies and charge levels of a defect pair", "host": "4H-SiC", "formula": "SiC", "space_group": "P6_3mc", "defect": "Mg on a site of Si next to O on a site of C", "symbol": "Mg_Si–O_C", "method": "The defects' values and the gaps are calculated by DFT, and not measured. The main ones are the hybrid HSE06's, with r²SCAN's beside them where those were obtained. The program is the DFT code, a plane-wave PAW code, at 420 eV, with one mean-value k-point in each supercell. In every functional the cell is held at r²SCAN's lattice, and the host's sites and the distances between them are r²SCAN's. At each charge r²SCAN relaxed many starts in the small cell (sites, bonds made or broken, spins and random moves), and the best of those in the main cell. HSE06 then relaxed the best few at the charges that might be stable, with further starts where a carrier might settle on one atom. In the main cell the lowest states' energies add r²SCAN's change from that k-point to a 2×2×2 mesh. Charged cells have Kumagai and Oba's correction (Phys. Rev. B 89, 195205), by our own code, with the static permittivity. Band edges are the perfect crystal's in the same functional, a hybrid's from a coarse mesh plus r²SCAN's change to a fine one, and they aren't shifted to the measured gap. As a check of the size, r²SCAN's lowest structures were relaxed again in the large cell. There is no spin–orbit coupling, dispersion term or vibrational energy. Each run's spin is collinear and fixed. Open shells with no net spin were tried only on dangling bonds in a covalent crystal, or where some moments had turned over by themselves. Holes on separate anions were mostly tried only with parallel spins, so their net spin is undecided.", "known_error": "Against 60 measured levels of pairs, most of them in Si and none a deep one in an oxide, this method's HSE06 missed by 0.09 eV on average and by at most 0.42, so close levels or spins may be in the wrong order, and 14 of the 60 came out metastable or at or beyond a band's edge. Against 18 measured binding energies HSE06 missed by 0.21 eV on average and by at most 0.74, nearly always binding too strongly. Other functionals' values weren't checked against measurements. Levels in wide-gap oxides and nitrides are probably less sure, since they move with the share of exact exchange. The large cell moved about 95% of r²SCAN's levels and bindings by 0.09 eV or less, though it tends to move a layered host's further. Searching 61 defects again, with three times the random moves, found a lower state in HSE06 for 5 of them, by 0.2 to 0.5 eV, and at 7 of 183 stable charges.", "definitions": "The two parts are nearest neighbours of their kinds of site, and an interstitial lies beside its partner or on an atom beside it. A binding energy is the separate parts' energy less the pair's, so it's positive where they attract. At a fixed charge the parts share it in the cheapest way that their counted states allow, which may leave a hole (h⁺) or an electron (e⁻) to the crystal. At a given Fermi level each has its own stable charge, and electrons come and go at that level. A neutral defect is the lowest of its neutral state and its charged ones with their carriers given to the crystal, at the band's edge or self-trapped. Each charge has the lowest sites, shape and spin that were found for it, so a level may join states on unlike sites. Levels are thermodynamic. Stable charges, structures and unlabelled values are HSE06's. A level at or just beyond an edge is of a localised state, and may lie inside the real gap, above all where HSE06's is too narrow. Another functional's values are for the same charges, from its own valence band, and may lie outside its own gap. They're left out where no such state was obtained in it, or its lowest isn't counted. A state isn't counted if a carrier has over 30% of its weight spread on the far half of the atoms, so shallow, hydrogen-like levels are missing, and such a donor or acceptor shows as charged across the gap. Nor is one in which the host breaks down at an extreme charge, by joining its anions with more holes than the parts bring or by further atoms leaving their sites, though most that have a milder charge's shape do count, as do most pairs with v_O at +2. Such states weren't searched in full. A state's energy is its cell's less the perfect cell's, with its electrons exchanged at the valence band's top and no reservoir for its atoms. Its nearest atoms are in Å from its middle. An atom's moment is the spin in its share of the cell, which can be a neighbour's dangling bond's. A small v is a vacancy.", "notes_with_values_in_HSE06_unless_they_name_another_method": [], "band_gap_eV": {"HSE06": 3.14, "r2SCAN": 2.6}, "binding_energies": {"at_fixed_charge": [{"reaction": "Mg_Si(-1) + O_C(+2) → Mg_Si–O_C(+1)", "binding_eV": {"HSE06": 2.72, "r2SCAN": 2.68, "r2SCAN_in_the_large_cell": 2.69}}, {"reaction": "Mg_Si(-2) + O_C(+2) → Mg_Si–O_C(0)", "binding_eV": {"HSE06": 3.56, "r2SCAN": 3.51, "r2SCAN_in_the_large_cell": 3.45}}, {"reaction": "Mg_Si(-2) + O_C(+1) → Mg_Si–O_C(-1)", "binding_eV": {"HSE06": 2.64, "r2SCAN": 2.64, "r2SCAN_in_the_large_cell": 2.6}}], "by_fermi_level_in_HSE06": [{"fermi_level": "the valence band's top", "reaction": "Mg_Si(+1) + O_C(+2) + 2 e⁻ → Mg_Si–O_C(+1)", "binding_eV": {"HSE06": 1.71}}, {"fermi_level": "mid-gap", "reaction": "Mg_Si(-2) + O_C(+2) → Mg_Si–O_C(0)", "binding_eV": {"HSE06": 3.56}}, {"fermi_level": "the conduction band's bottom", "reaction": "Mg_Si(-2) + O_C(0) → Mg_Si–O_C(-1) + e⁻", "binding_eV": {"HSE06": 1.84}}], "between_neutral_defects_in_HSE06": {"binding_eV": {"HSE06": 6.17}, "with_their_carriers_in_the_crystal": []}, "further_apart_in_r2SCAN": {"charge": 0, "about": "Some pairings beyond nearest neighbours, on the nearest pair's kinds of site, each relaxed once at its spin, with no search. A negative energy means that it's bound more strongly.", "pairings": [{"sites_apart_Å": 3.61, "energy_above_the_nearest_pair_eV": {"r2SCAN": 1.93}}]}}, "stable_charges_in_HSE06": [1, 0, -1], "charge_transition_levels": [{"transition": "(+1/0)", "above_valence_band_eV": {"HSE06": 0.31, "r2SCAN": 0.05, "r2SCAN_in_the_large_cell": 0.09}, "below_conduction_band_in_HSE06_eV": 2.83}, {"transition": "(0/-1)", "above_valence_band_eV": {"HSE06": 3.04, "r2SCAN": 2.56, "r2SCAN_in_the_large_cell": 2.53}, "below_conduction_band_in_HSE06_eV": 0.1}], "levels_at_or_just_beyond_an_edge_in_HSE06": [{"transition": "(+2/+1)", "above_valence_band_eV": {"HSE06": -0.1, "r2SCAN": -0.35, "r2SCAN_in_the_large_cell": -0.3}, "below_conduction_band_in_HSE06_eV": 3.24}], "parts_alone": {"Mg_Si": {"stable_charges_in_HSE06": [1, 0, -1, -2], "charge_transition_levels": [{"transition": "(+1/0)", "above_valence_band_eV": {"HSE06": 0.32, "r2SCAN": 0.02, "r2SCAN_in_the_large_cell": 0.07}, "below_conduction_band_in_HSE06_eV": 2.82}, {"transition": "(0/-1)", "above_valence_band_eV": {"HSE06": 0.69, "r2SCAN": 0.43, "r2SCAN_in_the_large_cell": 0.44}, "below_conduction_band_in_HSE06_eV": 2.45}, {"transition": "(-1/-2)", "above_valence_band_eV": {"HSE06": 1.15, "r2SCAN": 0.88, "r2SCAN_in_the_large_cell": 0.84}, "below_conduction_band_in_HSE06_eV": 1.99}]}, "O_C": {"stable_charges_in_HSE06": [2, 1, 0], "charge_transition_levels": [{"transition": "(+2/+1)", "above_valence_band_eV": {"HSE06": 2.12, "r2SCAN": 1.69, "r2SCAN_in_the_large_cell": 1.68}, "below_conduction_band_in_HSE06_eV": 1.02}, {"transition": "(+1/0)", "above_valence_band_eV": {"HSE06": 2.33, "r2SCAN": 1.97, "r2SCAN_in_the_large_cell": 1.96}, "below_conduction_band_in_HSE06_eV": 0.81}]}}, "states": [{"method": "HSE06, with r²SCAN's change to the finer mesh in its energy", "charge": 4, "stable_for_fermi_levels_eV": null, "net_spin_μB": 0, "structure": "One Mg lies on a 4-fold site of Si, with 1 O at 2.03 Å and 3 C at 2.14 to 2.18 Å. One O lies on a 4-fold site of C, with 3 Si at 1.92 to 1.93 Å and 1 Mg at 2.03 Å. Those two atoms are 2.03 Å apart.", "energy_eV": {"HSE06": -1600.477}, "of_which_Kumagai_Oba_correction_eV": 2.217}, {"method": "HSE06, with r²SCAN's change to the finer mesh in its energy", "charge": 2, "stable_for_fermi_levels_eV": null, "net_spin_μB": 2, "structure": "One Mg lies on a 4-fold site of Si, with 1 O at 2.05 Å and 3 C at 2.11 to 2.15 Å. One O lies on a 4-fold site of C, with 3 Si at 1.92 Å and 1 Mg at 2.05 Å. Those two atoms are 2.05 Å apart. Its largest moments, in μB, are 0.43 on C, 0.42 on C, 0.42 on C and 0.11 on Mg.", "energy_eV": {"HSE06": -1602.518}, "of_which_Kumagai_Oba_correction_eV": 0.641}, {"method": "HSE06, with r²SCAN's change to the finer mesh in its energy", "charge": 1, "stable_for_fermi_levels_eV": [0.0, 0.31], "net_spin_μB": 1, "structure": "One Mg lies on a 4-fold site of Si, with 3 C at 2.05 to 2.16 Å and 1 O at 2.09 Å. One O lies on a 4-fold site of C, with 3 Si at 1.91 to 1.92 Å and 1 Mg at 2.09 Å. Those two atoms are 2.09 Å apart. Its largest moments, in μB, are 0.53 on C.", "energy_eV": {"HSE06": -1602.618}, "of_which_Kumagai_Oba_correction_eV": 0.16, "nearest_atoms": ["Mg -0.01 0.99 0.34", "O 0.01 -0.99 -0.34", "Si 1.61 -1.73 0.39", "Si 0.01 -0.80 -2.24", "Si -1.60 -1.73 0.39", "C -1.68 1.99 -0.32", "C 0.03 1.01 2.41", "C 1.76 2.03 -0.32"], "next_state_found": {"method": "HSE06, with r²SCAN's change to the finer mesh in its energy", "higher_by_eV": {"HSE06": 0.09}, "net_spin_μB": 1, "structure": "One Mg lies on a 4-fold site of Si, with 3 C at 2.05 to 2.15 Å and 1 O at 2.09 Å. One O lies on a 4-fold site of C, with 3 Si at 1.90 to 1.93 Å and 1 Mg at 2.09 Å. Those two atoms are 2.09 Å apart. Its largest moments, in μB, are 0.48 on C and 0.10 on C."}}, {"method": "HSE06, with r²SCAN's change to the finer mesh in its energy", "charge": 0, "stable_for_fermi_levels_eV": [0.31, 3.04], "net_spin_μB": 0, "structure": "One Mg lies on a 4-fold site of Si, with 3 C at 2.06 to 2.08 Å and 1 O at 2.14 Å. One O lies on a 4-fold site of C, with 3 Si at 1.90 to 1.91 Å and 1 Mg at 2.14 Å. Those two atoms are 2.14 Å apart.", "energy_eV": {"HSE06": -1602.311}, "of_which_Kumagai_Oba_correction_eV": 0, "nearest_atoms": ["Mg 0.00 1.01 0.34", "O 0.00 -1.01 -0.34", "Si -1.60 -1.74 0.38", "Si 1.61 -1.73 0.38", "Si 0.00 -0.81 -2.24", "C -1.70 1.96 -0.32", "C 1.71 1.96 -0.32", "C 0.00 0.98 2.42"], "next_state_found": {"method": "HSE06, with r²SCAN's change to the finer mesh in its energy", "higher_by_eV": {"HSE06": 0.12}, "net_spin_μB": 0, "structure": "One Mg lies on a 4-fold site of Si, with 3 C at 2.05 Å and 1 O at 2.13 Å. One O lies on a 4-fold site of C, with 3 Si at 1.90 to 1.91 Å and 1 Mg at 2.13 Å. Those two atoms are 2.13 Å apart."}}, {"method": "HSE06, with r²SCAN's change to the finer mesh in its energy", "charge": -1, "stable_for_fermi_levels_eV": [3.04, 3.14], "net_spin_μB": 1, "structure": "One Mg lies on a 4-fold site of Si, with 1 O at 2.05 Å and 3 C at 2.07 to 2.10 Å. One O lies 0.33 Å from a 4-fold site of C, with 2 Si at 1.75 Å and 1 Mg at 2.05 Å. Those two atoms are 2.05 Å apart. Its largest moments, in μB, are 0.35 on Si.", "energy_eV": {"HSE06": -1599.273}, "of_which_Kumagai_Oba_correction_eV": 0.152, "nearest_atoms": ["Mg 0.00 1.01 0.19", "O 0.00 -1.01 -0.19", "Si -1.55 -1.68 0.28", "Si 1.55 -1.68 0.28", "C -1.69 2.01 -0.46", "C 1.70 2.01 -0.46", "C 0.00 1.03 2.29", "Si 0.00 -0.73 -2.76"], "next_state_found": {"method": "HSE06, with r²SCAN's change to the finer mesh in its energy", "higher_by_eV": {"HSE06": 0.15}, "net_spin_μB": 1, "structure": "One Mg lies on a 4-fold site of Si, with 1 O at 2.04 Å and 3 C at 2.06 to 2.07 Å. One O lies 0.35 Å from a 4-fold site of C, with 2 Si at 1.75 Å and 1 Mg at 2.04 Å. Those two atoms are 2.04 Å apart. Its largest moments, in μB, are 0.35 on Si."}}, {"method": "HSE06, with r²SCAN's change to the finer mesh in its energy", "charge": -2, "stable_for_fermi_levels_eV": null, "net_spin_μB": 0, "structure": "One Mg lies on a 4-fold site of Si, with 1 O at 2.03 Å and 3 C at 2.07 to 2.11 Å. One O lies 0.36 Å from a 4-fold site of C, with 2 Si at 1.73 Å and 1 Mg at 2.03 Å. Those two atoms are 2.03 Å apart. Of the host's other atoms, these have drawn together: Si–Si from 3.08 to 2.53 Å, Si–Si from 3.08 to 2.53 Å and Si–Si from 3.08 to 2.51 Å.", "energy_eV": {"HSE06": -1596.117}, "of_which_Kumagai_Oba_correction_eV": 0.582}], "search": {"charges_tried": [-4, -3, -2, -1, 0, 1, 2, 3, 4], "r2SCAN_relaxations_in_the_small_cell": 477, "r2SCAN_relaxations_in_the_main_cell": 40, "HSE06_relaxations": 19}, "host_crystal": {"lattice": "relaxed in r²SCAN", "primitive_cell_Å": ["3.0775 0.0000 0.0000", "-1.5388 2.6652 0.0000", "0.0000 0.0000 10.0765"], "atoms_Å": ["Si 0.0000 0.0000 10.0762", "Si 0.0000 0.0000 5.0380", "Si 0.0000 1.7768 2.5194", "Si 1.5388 0.8884 7.5577", "C 0.0000 0.0000 1.8885", "C 0.0000 0.0000 6.9268", "C 0.0000 1.7768 4.4143", "C 1.5388 0.8884 9.4526"], "static_permittivity_in_r2SCAN_xx_yy_zz": [9.7, 9.7, 10.4], "supercells": {"small": {"atoms": 96, "nearest_image_Å": 10.7}, "main": {"atoms": 160, "nearest_image_Å": 12.3, "matrix": [[0, 4, 0], [2, -1, -1], [-5, -2, 0]], "k_point": [0.188, 0.145, 0.25]}, "large": {"atoms": 320, "nearest_image_Å": 15.9}}}, "run_times": ["search of many r²SCAN relaxations, four at a time, in the small cell, 13 runs (96 atoms): 405 to 1,517 s each on 16 vCPUs (AMD EPYC).", "r²SCAN relaxation, in the main cell, 42 runs: 28 to 115 s each on 8 vCPUs (AMD EPYC, Intel Xeon).", "HSE06 band edges, in the primitive cell (8 atoms): 8 s on 32 vCPUs (AMD EPYC).", "r²SCAN band edges, in the primitive cell, 2 runs (8 atoms): 6 to 10 s each on 32 vCPUs (AMD EPYC).", "HSE06 relaxation, in the main cell, 20 runs: 5 to 10 s each on one H100.", "r²SCAN single point, in the main cell on 2×2×2 k-points, 31 runs: 28 to 86 s each on 16 vCPUs (AMD EPYC, Intel Xeon).", "r²SCAN single point, in the main cell, 14 runs: 21 to 51 s each on 8 vCPUs (AMD EPYC).", "r²SCAN relaxation, in the large cell: 31 s on 32 vCPUs (AMD EPYC).", "r²SCAN relaxation, in the large cell, 5 runs: 4 to 7 s each on one H100."]}